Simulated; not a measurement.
{"formula": "LiTaO3", "space_group": "Pnma", "property": "Bader charges", "method": {"name": "r²SCAN, with Bader's analysis of the density", "program": "our DFT code", "known_error": "In our tests on over 100 crystals, our DFT code's and VASP's mean charges of an element differed by 0.01 e in the median, and by about 0.3 e at most, in perchlorates, where our DFT code's match a calculation with all the electrons."}, "notes": ["A Bader charge is not an oxidation state: in a salt it's usually smaller, and in an alloy it also counts how the atoms share the space.", "Our own script averages the atoms' charges, and gives any maximum of the density on a bond between two like atoms of a non-metal or metalloid to those atoms.", "The values leave out spin–orbit coupling.", "The remaining notes are on the crystal's structure and ground state.", "A crystal with this formula and space group has been made, but this one began from another, predicted structure, and needn't have the same arrangement of atoms.", "In a wide-gap oxide of Ti, V, Nb, Ta, Mo or W, the gap in r²SCAN is typically 0 to 15% below the measured edge of absorption, by our tests."], "structure": {"cell": {"a": 5.415, "b": 7.533, "c": 5.176}, "sites": [["Li", "4c", 0.0014, 0.25, 0.4992], ["Ta", "4a", 0, 0, 0], ["O", "4c", 0.4681, 0.25, 0.6169], ["O", "8d", 0.1913, 0.559, 0.6855]], "relaxed_in": "r²SCAN", "starting_structure": "a calculated one from the Open Quantum Materials Database"}, "values": {"mean_charges_e": {"Li": 0.91, "Ta": 3.06, "O": -1.33}, "mean_basin_volumes_Å3": {"Li": 3.3, "Ta": 8.9, "O": 13.5}}, "ground_state": {"method": "r²SCAN", "program": "our DFT code", "energy_above_hull_meV_per_atom": 23, "magnetic_order": "none"}, "notes_on_the_results": {"notes": ["The remaining notes are on the crystal's structure and ground state.", "The crystal lies 23 meV per atom above another structure of this formula, a measured one (COD 2101846) in space group R3c."]}, "run_times": {"this_property": ["Our DFT code, r²SCAN single point with Bader charges (20 atoms, 200 k-points): 54 s on 4 vCPUs (Intel Xeon)."]}}